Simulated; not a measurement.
{"property": "binding of a point defect to a dislocation", "host": "CdTe", "host_structure": "zinc-blende", "dislocation": "30° Shockley partial", "burgers_vector": "1/6⟨112⟩, 2.68 Å long", "line": "⟨110⟩", "glide_plane": "{111}", "core": "Te core", "form": "another bonding, which relaxed from the start 'glide set, with its core atoms paired along the line'", "defect": "Fe in place of Cd", "series": ["Substitutes for Cd, and its vacancy, at the 30° Shockley partial (Te core) in CdTe, by defect", "Fe in place of Cd at the dislocations of CdTe, by dislocation"], "definition": "The defect's energy in the perfect crystal less that at its best place found at the core, each over the same cell without it, so that a positive value means attraction. The defect is defined by the atoms added and removed, and may take any shape. The main value has the Fermi level 57% of the way up each method's own gap, which is about as near to the middle as the clean cores stay neutral in HSE06, and on each side the charge that HSE06 makes stable there, among those found. The cores' own bands keep their filling.", "cell": "A periodic cell of 576 atoms, 18.5 Å long along the line, has two straight dislocations of opposite sign, joined by a ribbon of intrinsic stacking fault. Each lies 22 Å from the nearest other, and the cell was strained to cancel its mean stress, except along the line. The two cores are chemically unlike, and can carry opposite charges, which shifts each one's electrostatic potential. One dislocation takes the defect.", "method": "Plane-wave PAW DFT in our DFT code, at 0 K, with no vibrations or spin–orbit coupling. Every run has a cutoff of 330 eV (the middle of its fade, and below the program's default for many elements), with our DFT code's larger frozen core for Cd and Te, and Gaussian smearing of 0.01 eV. r²SCAN relaxed the structures, at its own lattice. The values in HSE06 and a dielectric-dependent r²SCAN hybrid (13.3% exact exchange, which is 1/ε∞ in r²SCAN) are single points on those. Each supercell's energy follows our DFT code's search for lower electronic states, magnetic ones included. The exceptions are these runs, which lacked the memory for it, and began from r²SCAN's moments, or had no spin where it had none: HSE06 at the core, at the charge +2, +1 and 0; HSE06 in the perfect crystal, at the charge 0; the dielectric-dependent r²SCAN hybrid at the core, at the charge 0. Of those, each open shell was also run with its total moment 2 μB higher, and where possible lower, and takes the lowest energy. The reference is a perfect supercell of 576 atoms with the same length along the line. Forces are under 0.02 eV/Å, at the k-point (¼, ¼, ¼). Charged cells have Kumagai and Oba's correction, with r²SCAN's static permittivity (a mean of 10.7), and the two cells are aligned by the potential at the atoms farthest from the cores. A charge counts only where our own test finds its carriers bound to the defect, and not spread through the cell or along a core. A carrier that only a hybrid's own relaxation would trap is missed.", "search": "At the core the learned potential PET-OMat made 62 relaxations, from unlike sites and from random leaps. At each charge of the main search another learned potential relaxed 42 starts. DFT relaxed 25 structures: the lowest of those and some sites picked for their strain or bonding, and at other charges its own lowest and some with a bond opened. The perfect crystal was searched likewise, with 5 in DFT. At the charge +3 at the core, HSE06 was also run on a structure of lower spin (4 Te at 2.60–2.68 Å, 0.7 Å from the core's middle), which in r²SCAN has 3 μB and lies 0.03 eV above the best. Each hybrid that ran at that charge takes the lower of the two, which in HSE06 is that structure. At the charge +1 at the core, HSE06 was also run on a structure of lower spin (4 Te at 2.59–2.69 Å, 3.8 Å from the core's middle), which in r²SCAN has 3 μB and lies 0.19 eV above the best. Each hybrid that ran at that charge takes the lower of the two, which in HSE06 is that structure.", "known_errors": "This kind of calculation missed its small check against measurements. In Si, r²SCAN binds neutral O 44% and neutral B 90% more strongly than measured, and neutral Au 53% more weakly, though measurements average over sites. A weaker check of sites, mostly against images of nitride alloys, passed with 9 of 10: in eight cases in GaN, AlN and diamond (four from one experiment) r²SCAN puts the solute on the observed side of the core, as its size alone would, and in GaN it picks the dislocation that gathers more Al, but not the one that gathers more Mg. Binding energies in other hosts, and the charge levels, are unchecked. In 15 repeats, a cell with 1.8 times the atoms changed r²SCAN's binding by 0.025 eV (3%) on average, and by up to 0.08 eV (20%) for a charged dopant in GaAs. In 5, a longer line changed it by 0.016 eV (1%) on average. In 29 random cases, two searches from different seeds, one twice as wide and neither with exchanges of atoms, gave main values within 0.05 eV in 25. For a vacancy and an interstitial in SiC they differed by 0.6 and 0.7 eV (19 and 66%). In 6 cases the energy at some charge differed by over 0.1 eV, so the other charges and the levels are less sure. On 67 bindings in 14 semiconductors, r²SCAN in VASP differed by 0.024 eV (2%) on average, and at most by 0.18 eV (43%), for Cu in InP. That leaves out five in which VASP ended in another spin state, and those in which it gave no value. In 58 tests of r²SCAN, PBEsol and RPBE on small cells, these settings gave forces within 0.5% of those at 600 eV with the default cores.", "charge": {"at_the_core": 0, "in_the_perfect_crystal": 0}, "binding_energy_eV": {"r²SCAN": 0.06, "HSE06": 0.04, "dielectric-dependent r²SCAN hybrid": 0.05}, "by_charge": {"+3": {"r²SCAN at the core": "4 Te at 2.62–2.66 Å, 5.0 μB, but not stable while the clean core is neutral, so the core itself may hold these carriers", "r²SCAN in the perfect crystal": "not calculated"}, "+2": {"r²SCAN at the core": "4 Te at 2.61–2.67 Å, 4.0 μB, but not stable while the clean core is neutral, so the core itself may hold these carriers", "r²SCAN in the perfect crystal": "leaves holes in a band"}, "+1": {"r²SCAN at the core": "4 Te at 2.52–2.65 Å, 5.0 μB", "r²SCAN in the perfect crystal": "4 Te at 2.63–2.64 Å, 5.0 μB"}, "0": {"r²SCAN at the core": "4 Te at 2.58–2.72 Å, 4.0 μB", "r²SCAN in the perfect crystal": "4 Te at 2.68 Å, 4.0 μB", "binding_eV": {"r²SCAN": 0.06, "HSE06": 0.04}}, "−1": {"r²SCAN at the core": "not calculated", "r²SCAN in the perfect crystal": "leaves electrons in a band"}, "−2": {"r²SCAN at the core": "leaves electrons in a band", "r²SCAN in the perfect crystal": "leaves electrons in a band"}}, "charge_levels": {"about": "Transitions between the charges that count, in eV above the perfect crystal's valence edge, so with no shallow, hydrogen-like ones. HSE06 has only the charges that r²SCAN makes stable, or nearly so, in or near its gap, at the core or in the crystal. The core's are given only within the window in which the clean core stays neutral, as judged by the clean array's bands and by opening or forming a bond to trap two carriers, with like trials of one. Here it's narrowed by a deeper trap, which separate runs found by relaxing a guest's charged form without the guest.", "r²SCAN": {"crystal's_gap": 1.17, "in_the_perfect_crystal": {"+1/0": 0.22}, "window": [0.55, 1.12], "at_the_core": {"+1/0": 0.72}, "binding_eV_with_the_Fermi_level_at_the_window's_ends": [0.06]}, "HSE06": {"crystal's_gap": 1.52, "in_the_perfect_crystal": "none found", "window": [0.86, 1.46], "at_the_core": "none found", "binding_eV_with_the_Fermi_level_at_the_window's_ends": [0.04, 0.04]}}, "by_place": {"about": "r²SCAN's binding at each unlike place that it relaxed, with the charge 0 there and in the perfect crystal.", "columns": ["x from the core's middle (Å)", "y", "the clean site's volume (% over the crystal's)", "nearest atoms", "binding (eV)"], "rows": [[-4.6, 0.6, -1.1, "4 Te at 2.58–2.72 Å", 0.06], [1.8, -3.2, -1.9, "4 Te at 2.61–2.72 Å", 0.06], [1.8, -3.2, -0.9, "4 Te at 2.65–2.70 Å", 0.05], [-2.2, -3.2, -0.9, "4 Te at 2.62–2.70 Å", 0.04], [-2.2, -3.2, -0.9, "4 Te at 2.66–2.69 Å", 0.03], [12.6, -10.8, 0.0, "4 Te at 2.68 Å", 0.0, "between the dislocations"], [0.3, 0.5, -3.4, "4 Te at 2.62–2.76 Å", -0.01], [2.5, 4.2, 3.2, "4 Te at 2.68–2.73 Å", -0.11]]}, "structures_in_r²SCAN": {"about": "Of the main states. Atoms are given in Å from the guest, with z along the line, and at the core y normal to {111}. The crystal's nearest neighbours are 2.84 Å apart. A Löwdin charge depends on its basis, and suits only a comparison of the two places.", "clean_core": {"period_ang": 9.27, "in_9.27_ang_of_line": {"rings_of_3_4_5_or_7_atoms": {"4": 1}, "atoms_without_their_four_usual_neighbours": {"Te bonded to 3 Cd": 2}}, "shortest_and_longest_bonds_ang": {"Cd–Te": [2.76, 2.94]}, "least_and_greatest_bond_angle_deg": [84, 134]}, "at_the_core": {"ang_from_the_core's_middle": 4.7, "side": "away from the extra half-plane (stretched)", "clean_site's_Voronoi_volume_percent_over_the_crystal's": -1.1, "clean_site's_neighbours": {"Te": 4}, "nearest_atoms": "4 Te at 2.58–2.72 Å", "ang_off_its_site": 0.08, "host_atoms_that_moved_over_0.3_bonds": 0, "Lowdin_charge_e": 0.9, "moment_added_to_the_cell_muB": 4.0, "guest's_Hirshfeld_moment_muB": 3.46, "atoms": ["Fe 0.00 0.00 0.00", "Te 2.42 -0.92 0.09", "Te -1.33 -0.86 2.17", "Te -1.27 -0.87 -2.22", "Te 0.29 2.68 0.34", "Cd -1.01 3.75 -1.95", "Cd 3.84 -0.14 -2.17", "Cd 2.43 -3.67 -0.29", "Cd -1.48 -3.71 2.13", "Cd -3.94 0.02 -2.22", "Cd -0.05 0.07 4.54", "Cd -0.06 0.06 -4.64", "Cd -3.99 0.03 2.37", "Cd -1.47 -3.69 -2.47", "Cd 3.05 3.53 0.56", "Cd -1.02 3.77 2.62", "Te -0.21 -4.75 -0.18"]}, "in_the_perfect_crystal": {"nearest_atoms": "4 Te at 2.68 Å", "ang_off_its_site": 0.01, "host_atoms_that_moved_over_0.3_bonds": 0, "Lowdin_charge_e": 0.92, "moment_added_to_the_cell_muB": 4.0, "guest's_Hirshfeld_moment_muB": 3.48, "relaxation_volume_from_the_cell's_pressure_ang3": -14.5, "atoms": ["Fe 0.00 0.00 0.00", "Te -0.02 2.68 0.00", "Te 1.27 -0.90 2.18", "Te -2.53 -0.88 0.00", "Te 1.27 -0.90 -2.18", "Cd -2.65 -3.73 0.00", "Cd 2.64 3.74 0.00", "Cd 3.97 0.00 -2.30", "Cd 1.32 -3.74 2.30", "Cd 3.97 0.00 2.30", "Cd 0.00 0.00 4.59", "Cd 1.32 -3.74 -2.30", "Cd 0.00 0.00 -4.59", "Cd -3.98 0.00 2.29", "Cd -1.33 3.75 2.29", "Cd -1.33 3.75 -2.29", "Cd -3.98 0.00 -2.29"]}}, "run_times": ["r²SCAN relaxation of the host alone in the dipole's cell, with a search for lower electronic states, in our DFT code (576 atoms): 81 s on one H200.", "a search of a defect's sites and shapes, with the learned potential PET-OMat, 2 runs (576 atoms): 97 to 111 s each on 16 vCPUs (AMD EPYC).", "r²SCAN relaxation of the defect in the dipole's cell, with a search for lower electronic states, in our DFT code, 25 runs (576 atoms): 161 to 649 s each on one H100.", "relaxations with a learned potential, and not DFT, 10 runs (576 atoms): 3 to 9 s each on one shared H100.", "r²SCAN relaxation of the host after the guest has left, in the dipole's cell, with a search for lower electronic states, in our DFT code, 11 runs (576 atoms): 84 to 120 s each on one H100.", "HSE06 single point of the defect in the dipole's cell, with a search for lower electronic states, in our DFT code, 3 runs (576 atoms): 783 to 1,213 s each on one H100.", "HSE06 single point of the host alone in the dipole's cell, with a search for lower electronic states, in our DFT code (576 atoms): 143 s on one H200.", "HSE06 single point of the defect in the dipole's cell, with a search for lower electronic states, in our DFT code, which lacked memory, which ended unfinished, 4 runs: 2,304 to 4,006 s each on 32 vCPUs (AMD EPYC, Intel Xeon).", "HSE06 single point of the defect in the dipole's cell, with no search for lower electronic states, in our DFT code, 4 runs (576 atoms): 383 to 449 s each on one H100.", "HSE06 single point of the defect in the dipole's cell, at another total spin and with no search for lower electronic states, in our DFT code, 8 runs (576 atoms): 105 to 684 s each on one H100.", "r²SCAN relaxation of carriers that the clean core traps, in the dipole's cell, with a search for lower electronic states, in our DFT code, 7 runs (576 atoms): 87 to 180 s each on one H100.", "HSE06 single point of carriers that the clean core traps, in the dipole's cell, with a search for lower electronic states, in our DFT code, 3 runs (576 atoms): 159 to 165 s each on one H100.", "dielectric-dependent r²SCAN hybrid single point of the defect in the dipole's cell, with a search for lower electronic states, in our DFT code, which lacked memory, which ended unfinished: 3,811 s on 32 vCPUs (AMD EPYC).", "dielectric-dependent r²SCAN hybrid single point of the defect in the dipole's cell, with no search for lower electronic states, in our DFT code (576 atoms): 349 s on one H100.", "dielectric-dependent r²SCAN hybrid single point of the defect in the dipole's cell, at another total spin and with no search for lower electronic states, in our DFT code, 2 runs (576 atoms): 175 to 426 s each on one H100.", "dielectric-dependent r²SCAN hybrid single point of the host alone in the dipole's cell, with a search for lower electronic states, in our DFT code (576 atoms): 204 s on one H200.", "r²SCAN relaxation of the host alone in the perfect supercell, with a search for lower electronic states, in our DFT code (576 atoms): 61 s on one H100.", "r²SCAN relaxation of the defect in the perfect supercell, with a search for lower electronic states, in our DFT code, 5 runs (576 atoms): 124 to 385 s each on one H100.", "HSE06 single point of the defect in the perfect supercell, with a search for lower electronic states, in our DFT code (576 atoms): 1,425 s on one H100.", "HSE06 single point of the host alone in the perfect supercell, with a search for lower electronic states, in our DFT code (576 atoms): 135 s on one H200.", "HSE06 single point of the defect in the perfect supercell, with a search for lower electronic states, in our DFT code, which lacked memory, which ended unfinished: 2,998 s on 32 vCPUs (AMD EPYC).", "HSE06 single point of the defect in the perfect supercell, with no search for lower electronic states, in our DFT code (576 atoms): 413 s on one H100.", "HSE06 single point of the defect in the perfect supercell, at another total spin and with no search for lower electronic states, in our DFT code, 2 runs (576 atoms): 106 to 649 s each on one H100.", "dielectric-dependent r²SCAN hybrid single point of the defect in the perfect supercell, with a search for lower electronic states, in our DFT code (576 atoms): 1,465 s on one H100.", "dielectric-dependent r²SCAN hybrid single point of the host alone in the perfect supercell, with a search for lower electronic states, in our DFT code (576 atoms): 201 s on one H200."]}